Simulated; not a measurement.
{"series": "Binding of NH₂OH, to give M(I) with 2 × hydroxylamine, at a net charge of +1", "what_changes": "the element M", "about": "These values are gathered from the members' own records, and the series may have further members that aren't given here. A pair of members is compared in the methods that have both. The methods disagree on it if two put it in opposite orders, each by more than any stated margin, and it's otherwise too close to tell if one is within that margin. Signs are counted likewise. A percentage is null where the mean size is within the margin. Agreement between methods doesn't show that they're right.", "quantities": [{"quantity": "log₁₀ K of binding, with 12 outer waters", "methods_and_checks": ["Single points in def2-TZVPD and SMD water, with any CCSD(T) in a local approximation (DLPNO) and near its basis limit, on B3LYP-D4's structures and vibrations of the lowest forms that a learned potential proposed, at 25 °C. Any CCSD(T) has ωB97M-V's outer waters. All methods share their arrangements, which scatter by about 6 kJ/mol a solute, so small differences between members may be chance. Against 553 binding constants that were measured, or follow from measured constants, ωB97M-V's values with 12 outer waters were 2.5 powers of ten off on average (50% of their mean size), with a mean error of +1.8. The other methods' average misses were: PBE0-D3(BJ) 3.3, r²SCAN-D4 2.9, CCSD(T) 2.5 (on 131). Between like-charged cases that differ only in the ion or the ligand, the 2741 changes were off by 67% of their measured mean size, and 92% of the 1754 of a power of ten or more had the right sign. Within one oxidation state, the 2708 changes were off by 67% of their measured mean size, and 92% of the 1736 of a power of ten or more had the right sign. The check of ωB97M-V, whose marks were 2 powers of ten, 50% and 85%, was missed."], "members": [{"member": "Cu", "note": "[Cu(NH₂OH)(H₂O)₃]⁺ + NH₂OH ⇌ [Cu(NH₂OH)₂]⁺ + 3 H₂O.", "ωB97M-V": 2.5, "PBE0-D3(BJ)": 3.6, "r²SCAN-D4": 4.0}, {"member": "Ag", "note": "[Ag(NH₂OH)(H₂O)₂]⁺ + NH₂OH ⇌ [Ag(NH₂OH)₂(H₂O)₂]⁺.", "ωB97M-V": 1.8, "PBE0-D3(BJ)": 2.0, "r²SCAN-D4": 2.4}, {"member": "Au", "note": "[Au(NH₂OH)(H₂O)]⁺ + NH₂OH ⇌ [Au(NH₂OH)₂]⁺ + H₂O.", "ωB97M-V": 7.0, "PBE0-D3(BJ)": 8.4, "r²SCAN-D4": 7.7, "CCSD(T)": 8.3}], "agreement": {"margin": 0.5, "all methods": {"on_each_member's_sign": {"agree": 3, "disagree": 0}, "on_each_pair's_order": {"agree": 3, "disagree": 0}}, "PBE0-D3(BJ) against ωB97M-V": {"on_each_member's_sign": {"agree": 3, "disagree": 0}, "on_each_pair's_order": {"agree": 3, "disagree": 0}, "mean_difference": 0.9, "mean_absolute_difference_as_percent_of_the_mean_size": 23.9, "mean_absolute_difference_in_changes_between_members_as_percent_of_their_mean_size": 23.1}, "r²SCAN-D4 against ωB97M-V": {"on_each_member's_sign": {"agree": 3, "disagree": 0}, "on_each_pair's_order": {"agree": 3, "disagree": 0}, "mean_difference": 0.933, "mean_absolute_difference_as_percent_of_the_mean_size": 24.8, "mean_absolute_difference_in_changes_between_members_as_percent_of_their_mean_size": 17.3}}}, {"quantity": "log₁₀ K of binding, with no outer waters", "methods_and_checks": ["Single points in def2-TZVPD and SMD water, with any CCSD(T) in a local approximation (DLPNO) and near its basis limit, on B3LYP-D4's structures and vibrations of the lowest forms that a learned potential proposed, at 25 °C. Each species' form was chosen by ωB97M-V, allowing for outer waters, and so needn't be its lowest without them, or in another method. Against 553 binding constants that were measured, or follow from measured constants, ωB97M-V's values with no outer waters were 9.3 powers of ten off on average (185% of their mean size), with a mean error of +9.3. The other methods' average misses were: PBE0-D3(BJ) 10.0, r²SCAN-D4 10.1, LC-ωPBE-D3(BJ) 10.4, CCSD(T) 9.1 (on 188). Between like-charged cases that differ only in the ion or the ligand, the 2741 changes were off by 121% of their measured mean size, and 93% of the 1754 of a power of ten or more had the right sign. Within one oxidation state, the 2708 changes were off by 120% of their measured mean size, and 93% of the 1736 of a power of ten or more had the right sign. The check of ωB97M-V, whose marks were 2 powers of ten, 50% and 85%, was missed."], "members": [{"member": "Cu", "note": "[Cu(NH₂OH)(H₂O)₃]⁺ + NH₂OH ⇌ [Cu(NH₂OH)₂(H₂O)]⁺ + 2 H₂O.", "ωB97M-V": 4.7, "PBE0-D3(BJ)": 5.9, "r²SCAN-D4": 5.5, "LC-ωPBE-D3(BJ)": 6.1, "CCSD(T)": 6.8}, {"member": "Ag", "note": "[Ag(NH₂OH)(H₂O)₃]⁺ + NH₂OH ⇌ [Ag(NH₂OH)₂(H₂O)]⁺ + 2 H₂O.", "ωB97M-V": 3.3, "PBE0-D3(BJ)": 5.0, "r²SCAN-D4": 4.8, "LC-ωPBE-D3(BJ)": 4.5, "CCSD(T)": 4.9}, {"member": "Au", "note": "[Au(NH₂OH)(H₂O)]⁺ + NH₂OH ⇌ [Au(NH₂OH)₂]⁺ + H₂O.", "ωB97M-V": 8.7, "PBE0-D3(BJ)": 10.2, "r²SCAN-D4": 10.2, "LC-ωPBE-D3(BJ)": 9.6, "CCSD(T)": 10.0}], "agreement": {"margin": 0.5, "all methods": {"on_each_member's_sign": {"agree": 3, "disagree": 0}, "on_each_pair's_order": {"agree": 3, "disagree": 0}}, "PBE0-D3(BJ) against ωB97M-V": {"on_each_member's_sign": {"agree": 3, "disagree": 0}, "on_each_pair's_order": {"agree": 3, "disagree": 0}, "mean_difference": 1.47, "mean_absolute_difference_as_percent_of_the_mean_size": 26.3, "mean_absolute_difference_in_changes_between_members_as_percent_of_their_mean_size": 9.3}, "r²SCAN-D4 against ωB97M-V": {"on_each_member's_sign": {"agree": 3, "disagree": 0}, "on_each_pair's_order": {"agree": 3, "disagree": 0}, "mean_difference": 1.27, "mean_absolute_difference_as_percent_of_the_mean_size": 22.8, "mean_absolute_difference_in_changes_between_members_as_percent_of_their_mean_size": 13.0}, "LC-ωPBE-D3(BJ) against ωB97M-V": {"on_each_member's_sign": {"agree": 3, "disagree": 0}, "on_each_pair's_order": {"agree": 3, "disagree": 0}, "mean_difference": 1.17, "mean_absolute_difference_as_percent_of_the_mean_size": 21.0, "mean_absolute_difference_in_changes_between_members_as_percent_of_their_mean_size": 9.3}, "CCSD(T) against ωB97M-V": {"on_each_member's_sign": {"agree": 3, "disagree": 0}, "on_each_pair's_order": {"agree": 3, "disagree": 0}, "mean_difference": 1.67, "mean_absolute_difference_as_percent_of_the_mean_size": 29.9, "mean_absolute_difference_in_changes_between_members_as_percent_of_their_mean_size": 14.8}}}, {"quantity": "the product's shortest bond from the centre to that ligand, in Å", "methods_and_checks": ["B3LYP-D4 in C-PCM water, with no outer waters. Each species' form was chosen by ωB97M-V, allowing for outer waters, and so needn't be its lowest without them, or in another method."], "members": [{"member": "Cu", "note": "In [Cu(NH₂OH)₂(H₂O)]⁺.", "B3LYP-D4": 1.948}, {"member": "Ag", "note": "In [Ag(NH₂OH)₂(H₂O)]⁺.", "B3LYP-D4": 2.166}, {"member": "Au", "note": "In [Au(NH₂OH)₂]⁺.", "B3LYP-D4": 2.066}]}]}